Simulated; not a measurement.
{"formula": "Pb2B2O5", "space_group": "P1", "property": "point defect", "of": {"defect": "O vacancy", "site": ["O", "1a", 0.9023, 0.4318, 0.407]}, "method": {"name": "DD-RSH-CAM supercell at one k-point, with the atoms held where r²SCAN left them after a search in PBEsol, and corrected for its size", "program": "VASP 6.6.1, with our DFT code for the band gap and the permittivities, and pydefect 0.10.1 for the correction", "known_error": "Seven anion vacancies' levels were 0.2 eV from measured ones on average."}, "notes": ["In our tests on nine oxides of Zn, Cd or main-group metals, DD-RSH-CAM's gap was always wider than the measured one, by 0.7 eV on average. So this gap may be too wide, and levels may lie nearer one edge or both than is given.", "The remaining notes are on the crystal's structure and ground state.", "The gap in r²SCAN is typically 20 to 30% too narrow, by our tests.", "With spin–orbit coupling a gap in r²SCAN is usually too narrow, so it needn't be nearer the real one than the gap without."], "caution": "Some of these results are doubtful; see the notes after them.", "values": {"host_band_gap_eV": 4.71, "stable_charges": [2, 0, -2], "further_charges_may_be_stable": true, "transition_levels": [{"charges": "+2/0", "above_valence_band_eV": 3.03, "below_conduction_band_eV": 1.68}, {"charges": "0/-2", "above_valence_band_eV": 4.06, "below_conduction_band_eV": 0.66}]}, "structure": {"cell": {"a": 6.999, "b": 7.243, "c": 7.843, "alpha": 76.39, "beta": 76.63, "gamma": 73.66}, "sites": [["Pb", "1a", 0, 0, 0], ["Pb", "1a", 0.0168, 0.0841, 0.4871], ["Pb", "1a", 0.1926, 0.5564, 0.328], ["Pb", "1a", 0.566, 0.9541, 0.8559], ["Pb", "1a", 0.6642, 0.4707, 0.6621], ["Pb", "1a", 0.7514, 0.4872, 0.1711], ["B", "1a", 0.0431, 0.6396, 0.7983], ["B", "1a", 0.1895, 0.3099, 0.6991], ["B", "1a", 0.2023, 0.3453, 0.0069], ["B", "1a", 0.4906, 0.8596, 0.3942], ["B", "1a", 0.5234, 0.1634, 0.1583], ["B", "1a", 0.53, 0.1572, 0.4825], ["O", "1a", 0.0334, 0.2586, 0.0983], ["O", "1a", 0.0455, 0.1889, 0.7305], ["O", "1a", 0.0782, 0.5215, 0.6735], ["O", "1a", 0.117, 0.562, 0.9557], ["O", "1a", 0.305, 0.266, 0.8427], ["O", "1a", 0.3255, 0.2877, 0.5236], ["O", "1a", 0.3445, 0.3235, 0.1262], ["O", "1a", 0.4699, 0.9702, 0.2272], ["O", "1a", 0.4866, 0.6675, 0.4335], ["O", "1a", 0.5153, 0.9504, 0.5223], ["O", "1a", 0.614, 0.2102, 0.2933], ["O", "1a", 0.6627, 0.1712, 0.5965], ["O", "1a", 0.6709, 0.1463, 0.9938], ["O", "1a", 0.9023, 0.4318, 0.407], ["O", "1a", 0.9314, 0.8271, 0.7695]], "relaxed_in": "r²SCAN", "starting_structure": "a calculated one from the Materials Project"}, "ground_state": {"method": "r²SCAN", "program": "our DFT code", "energy_above_hull_meV_per_atom": 0, "magnetic_order": "none"}, "notes_on_the_results": {"notes": ["Charges from +2 to −2 were calculated, in a supercell of 108 atoms whose images lie 11.7 Å apart. There, at one mean-value k-point, away from Γ, VASP relaxed 16 defect structures with PBEsol, and then, with r²SCAN, the best at each charge that the defect held. A relaxation stops, often at its first step in the second functional, once it is predicted to gain under 4 meV more in the first or 8 meV in the second, and that gain is counted. One that runs out of steps may have up to 50 meV left. The size correction (after Kumagai and Oba) uses a static permittivity of 10.8 to 16.0 by axis. Of two sites it is on the one that is lowest at a charge of +2, by 0.93 eV in PBEsol. Its other charges were started only there, and on another site its levels may differ. Of the 15 sites that O has, only three were calculated.", "VASP then ran DD-RSH-CAM on five of the defect's structures and on the perfect cell, with the atoms held. Those are the states that were stable in r²SCAN or might become so, and the hybrid hasn't tested any other charge. The valence-band top is the perfect cell's highest level, moved by r²SCAN's step from its k-point to the true top, and the gap of 4.7 eV is DD-RSH-CAM's by our DFT code. These values leave out spin–orbit coupling, which narrows the ground state's gap by 0.14 eV. DD-RSH-CAM's share of exact exchange falls from 100% at short range to 24% at long range, which is the inverse of the crystal's electronic permittivity, and is half way between at 0.4 Å.", "As the Fermi level rises through the gap, the defect's charge goes from +2 to 0, then −2. (+2/0) lies 3.03 eV above the valence-band top and 1.68 eV below the conduction-band bottom. It takes more than one electron at once (negative U), and there the charge +1 lies 0.17 eV higher. (0/−2) lies 4.06 eV above the valence-band top and 0.66 eV below the conduction-band bottom. It takes more than one electron at once, but there the charge −1 lies 0.06 eV higher, so near that a negative U isn't shown.", "Counting from the valence-band top, the study from r²SCAN's energies, in HSE06's gap of 3.8 eV, has (+2/0) at 2.45 eV; (0/−1) at 3.31 eV; (−1/−2) at 3.32 eV. That puts (+2/0) 1.31 eV, (0/−1) 0.45 eV and (−1/−2) 0.45 eV below HSE06's conduction-band bottom.", "At a charge of +2, its 4 nearest Pb (at first 2.24 to 2.39 Å away) move by 0.2 to 0.5 Å outwards. At a charge of 0, its 4 nearest Pb (at first 2.24 to 2.39 Å away) move by up to 0.1 Å outwards and 0.2 Å inwards. At a charge of −2, its 4 nearest Pb (at first 2.24 to 2.39 Å away) move by up to 0.3 Å outwards and 0.6 Å inwards.", "It didn't settle on every site, so a lower one may have been missed."]}, "run_times": {"this_property": ["Our DFT code, r²SCAN DFPT permittivity and Born charges with their ground state (27 atoms, 36 k-points, further k-points of its own for the field's response): 22 s on 16 vCPUs (AMD EPYC).", "Our DFT code, RPA@r²SCAN dielectric matrix at one q-point with its ground state (27 atoms, 2 k-points, 1,523 empty bands, 150 eV screening cutoff): 48 s on 16 vCPUs (Intel Xeon).", "Our DFT code, DD-RSH-CAM single point (27 atoms, 18 k-points): 2.0 min on 16 vCPUs (Intel Xeon).", "Our DFT code, DD-RSH-CAM's screened stand-in single point with band energies (27 atoms, 18 k-points, bands at 4 k-points): 2.9 min on 16 vCPUs (Intel Xeon).", "Our DFT code, r²SCAN single point (27 atoms, 36 k-points): 12 s on 16 vCPUs (AMD EPYC).", "Our DFT code, HSE06 single point with band energies (27 atoms, 18 k-points, bands at 4 k-points): 3.3 min on 16 vCPUs (AMD EPYC).", "Our DFT code, r²SCAN single point with band energies (27 atoms, 60 k-points, bands at 4 k-points): 17 s on 16 vCPUs (AMD EPYC).", "Our DFT code, r²SCAN DFPT Γ-point phonons, permittivity and Born charges with their ground state (27 atoms, 36 k-points, further k-points of its own for the field's response): 1.8 min on 16 vCPUs (AMD EPYC).", "pydefect, finite-size charge corrections, 19 runs: 2 to 4 s each on 4 vCPUs, summing to 46 s.", "Its runs, timed or not, include those on the perfect crystal, and the semilocal search for the defect's structures."]}}